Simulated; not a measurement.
{"formula": "ScNb2O6", "space_group": "P2_1/c", "property": "pair of antisites", "of": {"defect": "Nb and Sc on each other's sites", "charge": 0}, "method": {"name": "r²SCAN supercell, relaxed in a fixed cell", "program": "dft", "known_error": "It wasn't checked against measurement; in our tests larger cells changed it by up to 0.52 eV, and may change it by more where the two atoms aren't neighbours or leave their sites."}, "notes": ["Two nearby atoms of unlike elements, from among Nb and Sc, were exchanged in a ferromagnetic supercell of 72 atoms that repeats every 9.5 Å, and all atoms were relaxed in the fixed cell.", "The remaining notes are on the crystal's structure and ground state.", "Without a U, r²SCAN can turn an insulating oxide or halide with moments into a metal.", "r²SCAN can give a metal moments that are too large, or that the real one lacks, and can choose the wrong order."], "caution": "The crystal's structure or ground state is in some doubt; see the notes after the results.", "structure": {"cell": {"a": 7.879, "b": 4.77, "c": 5.701, "beta": 94.07}, "sites": [["Sc", "2a", 0, 0, 0], ["Nb", "4e", 0.3274, 0.0049, 0.3434], ["O", "4e", 0.1099, 0.1883, 0.3058], ["O", "4e", 0.244, 0.7057, 0.5552], ["O", "4e", 0.4377, 0.1971, 0.6391]], "relaxed_in": "r²SCAN", "starting_structure": "a calculated one from the Open Quantum Materials Database"}, "values": {"energy_to_exchange_two_nearby_atoms_eV": -0.27}, "ground_state": {"method": "r²SCAN", "program": "dft", "energy_above_hull_meV_per_atom": 46, "magnetic_order": "ferromagnetic", "kind_of_order_is_decided_in_this_method": false}, "notes_on_the_results": {"notes": ["The pair is Nb–Sc (3.13 Å), whose exchange takes −0.27 eV. Since that is below zero, the crystal is lower with some atoms exchanged than in this order.", "The mean distance to the atoms that were nearest to each site goes from 2.02 to 2.12 Å with Sc on Nb's site (6 O) and from 2.11 to 2.02 Å with Nb on Sc's site (6 O, which end at 1.94 to 2.15 Å). The only distance that shortens by 0.4 Å or more, to under 3.6 Å, is Nb–Nb, from 3.15 to 2.73 Å.", "It changes the crystal's net moment by −3.91 μB.", "The swap is set against the supercell relaxed without it, which lies 0.11 eV under the undistorted crystal. A learned potential (PET-OMat) gave DFT its first guess, and found no other low minimum by pushing the atoms around this pair, leaving aside any in which it goes back.", "The remaining notes are on the crystal's structure and ground state.", "The magnetic order is undecided, since the lowest states are too close to rank with confidence."]}, "run_times": {"this_property": ["The learned potential PET-OMat, relaxations of a supercell with an antisite pair (72 atoms, 1 defect position): 79 s on 16 vCPUs (AMD EPYC).", "r²SCAN relaxation in a fixed cell, 2 runs (72 atoms, 24 k-points, spin-polarised): 3.3 min (7 steps) and 4.0 min (9 steps) on 16 vCPUs (AMD EPYC).", "r²SCAN single point, 12 runs (spin-polarised): from 12 s (18 atoms, 96 k-points) to 10 min (72 atoms, 180 k-points) on 16 vCPUs (AMD EPYC), summing to 36 min.", "Together these used 12 vCPU-hours.", "Its runs, timed or not, include those on the perfect crystal."]}}